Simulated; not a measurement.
{"formula": "Sc3CoSn3", "space_group": "C2/m", "property": "Mössbauer parameters", "of": {"nucleus": "119Sn"}, "method": {"name": "r²SCAN", "program": "dft", "known_error": "In our tests its isomer shifts missed 27 measured ones by 0.12 mm/s on average, and its splittings were typically a quarter off, and too large for tin(II)."}, "notes": ["The parameters are for atoms at rest. Velocities are for the γ ray of 23.87 keV. The splitting has the sign of eQVzz, for the excited level's tabulated quadrupole moment Q of −132 mb (Stone, IAEA, INDC(NDS)-0833, 2021). A site's number counts its element's sites in the structure's order.", "The hyperfine field rests on the calculated magnetic order, leaves out its orbital and dipolar parts, and isn't given as a value. At Sb in Pd₂MnSb it was 15% too large (Phys. Rev. C 13, OSTI 7362589).", "The isomer shift is against CaSnO₃ or SnO₂, from the density at the nucleus by a straight line that is fitted to the measured shifts of 27 sites. How well it ranks similar crystals hasn't been tested.", "Spin–orbit coupling is left out, which can move the gradients at and beside Sn. In our tests it moved some heavy elements' by next to nothing, and Bi's in Bi₂Se₃ by over half.", "The gradients are those of the magnetic state, whose order, uneven filling of the orbitals or slight distortion can give a site a gradient or an asymmetry that the structure's symmetry forbids.", "The remaining notes are on the crystal's structure and ground state.", "r²SCAN puts the magnetic metals Cr, Fe and Co too low in energy beside many of their compounds, so one that has been made can seem unstable, most of all where that element is among its competing phases.", "r²SCAN can give a metal moments that are too large, or that the real one lacks, and can choose the wrong order."], "values": {"sites": {"Sn1": {"isomer_shift_mm_per_s": 1.73, "quadrupole_splitting_mm_per_s": -1.39, "Vzz_1e21_V_per_m2": 16.6, "asymmetry": 0.21, "Vzz_axis": "at 71° to its shortest bond (to Co)", "contact_hyperfine_field_T": null}, "Sn2": {"isomer_shift_mm_per_s": 1.91, "quadrupole_splitting_mm_per_s": 0.88, "Vzz_1e21_V_per_m2": -10.6, "asymmetry": 0.24, "Vzz_axis": "along b", "contact_hyperfine_field_T": null}, "Sn3": {"isomer_shift_mm_per_s": 1.8, "quadrupole_splitting_mm_per_s": -1.26, "Vzz_1e21_V_per_m2": 15.2, "asymmetry": 0.16, "Vzz_axis": "at 83° to its shortest bond (to Co)", "contact_hyperfine_field_T": null}}, "mean_isomer_shift_mm_per_s": 1.81}, "structure": {"cell": {"a": 10.57, "b": 4.194, "c": 14.272, "beta": 108.55}, "sites": [["Sc", "4i", 0.0261, 0, 0.3829], ["Sc", "4i", 0.0969, 0, 0.9227], ["Sc", "4i", 0.2283, 0, 0.2413], ["Co", "4i", 0.2698, 0, 0.6194], ["Sn", "4i", 0.3502, 0, 0.4588], ["Sn", "4i", 0.3683, 0, 0.9218], ["Sn", "4i", 0.4906, 0, 0.7656]], "relaxed_in": "r²SCAN", "starting_structure": "a guess, made by putting other elements into a known structure and scaling its cell"}, "ground_state": {"method": "r²SCAN", "program": "dft", "energy_above_hull_meV_per_atom": 67, "magnetic_order": "antiferromagnetic"}, "notes_on_the_results": {"notes": ["At Sn1 the calculation gives a contact hyperfine field of size 0.4 T.", "At Sn2 the calculation gives a contact hyperfine field of size 2.6 T.", "At Sn3 the calculation gives a contact hyperfine field of size 0.4 T.", "By Löwdin's projections, Sn1's valence shell holds 1.43 s and 3.23 p electrons, of which the p orbital along the axis of Vzz holds 0.95 electrons, and the two across it 1.14 each on average; Sn2's valence shell holds 1.42 s and 3.20 p electrons, of which the p orbital along the axis of Vzz holds 1.19 electrons, and the two across it 1.01 each on average; Sn3's valence shell holds 1.41 s and 3.31 p electrons, of which the p orbital along the axis of Vzz holds 0.95 electrons, and the two across it 1.18 each on average. These counts move charge from anions to cations, so they compare only between sites with like neighbours, and to about 0.03 electron. In our tests such counts followed large changes of a gradient, but not always those of about 10%. In a few test crystals an s electron was worth about +3.6 mm/s of shift, and a p electron −0.4."]}, "run_times": {"this_property": ["r²SCAN single point with electric field gradients, 2 runs (28 atoms, spin-polarised): 7.6 min (120 k-points) and 18 min (162 k-points) on 16 vCPUs (Intel Xeon).", "r²SCAN single point (28 atoms, 192 k-points, spin-polarised): 9.3 min on 16 vCPUs (AMD EPYC).", "Together these used 9.3 vCPU-hours."]}}